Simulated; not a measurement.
{"formula": "Rb2CrTe3O12", "space_group": "R-3m", "property": "refractive index and optical absorption", "method": {"name": "r²SCAN by independent particles, moved to HSE06's gap, without excitons, local fields, phonons or spin–orbit coupling", "program": "dft", "known_error": "We have no test on magnets, and in our tests on 54 other crystals with direct gaps over 1.2 eV, it missed the refractive index measured below the gap by 3% on average."}, "notes": ["HSE06 can hold up moments and open a false gap in a compound that is really a metal, as many with one d electron or a mixed valence are.", "The onsets share the error of HSE06's gap. In our tests on 44 magnetic insulators of 3d metals, HSE06 missed the measured gap, mostly an edge of absorption, by 0.7 eV on average, and was usually too wide.", "The remaining notes are on the crystal's structure and ground state.", "r²SCAN can choose the wrong magnetic order, or give one to a crystal that really has none."], "caution": "Some of these results are doubtful; see the notes after them.", "structure": {"cell": {"a": 7.169, "c": 17.097}, "sites": [["Rb", "6c", 0, 0, 0.3691], ["Cr", "3a", 0, 0, 0], ["Te", "9d", 0.5, 0, 0.5], ["O", "18h", 0.1279, 0.8721, 0.9394], ["O", "18h", 0.1314, 0.8686, 0.1941]], "relaxed_in": "r²SCAN", "starting_structure": "a guess, made by putting other elements into another crystal's structure, and relaxing or resizing it with learned potentials"}, "values": {"refractive_index_at_long_wavelengths": 1.94, "electronic_permittivity": 3.75, "refractive_index_at_589_nm": 2.02, "refractive_index_at_589_nm_by_polarisation": {"across c": 1.96, "along c": 2.14}, "birefringence_at_long_wavelengths": 0.159, "birefringence_at_589_nm": 0.252, "abbe_number": null, "onset_of_direct_absorption_at_1_per_μm_eV": 2.51, "onset_above_band_gap_eV": 0.2, "onset_of_direct_absorption_at_10_per_μm_eV": 2.72, "direct_absorption_at_589_nm_per_μm": 0, "efficiency_of_an_ideal_solar_cell_0.5_μm_thick_by_direct_absorption_percent": 8.1}, "ground_state": {"method": "r²SCAN", "program": "dft", "energy_above_hull_meV_per_atom": 0, "magnetic_order": "antiferromagnetic"}, "notes_on_the_results": {"notes": ["Every transition is moved up by 1.91 eV, which makes the least direct gap 2.49 eV, as in HSE06. The band gap in HSE06 is 2.31 eV, and without phonons nothing is absorbed between the two.", "The transition across r²SCAN's least direct gap is forbidden or nearly so: its Kane energy 2|p|²/m is under 0.01 eV. The first transition at that point whose mean Kane energy is 1 eV or more lies 2.40 eV higher.", "Some polarisation reaches 1 per μm at 2.50 eV, but from 3.01 to 3.27 eV none does, and only at 3.85 eV do they all. By axis, it is first reached at 2.52 eV across c and 2.50 eV along c. In between, the strongest absorption falls back to 0.00 per μm, at 3.16 eV.", "Up to 9 eV, the mean ε₂, smoothed by 0.1 eV, has peaks of 0.86 at 2.7 eV, 1.2 at 4.1 eV, 2.8 at 7.1 eV and 2.2 at 8.3 eV.", "The mean index rises by 0.2031 from 656 to 486 nm, for an Abbe number of 5.0, which doesn't count, since the crystal absorbs at or near those wavelengths.", "Sunlight (AM1.5G) offers 8.8 mA/cm² above the band gap of 2.31 eV, of which a film 500 nm thick on a mirror, with no reflection at its front, absorbs 4.4 by direct transitions. With only the radiative loss of a perfect absorber with that gap, a film's efficiency would be 8.1%. That is as uncertain as the absorption near the edge.", "The shift exceeds the gap that it corrects, so the strength of the absorption near the edge is uncertain. Where that absorption is strong, the index is uncertain too, even at long wavelengths. In a magnet one shift for all transitions is crude, and those within an ion's own shell, which colour many such crystals, are missing. Its magnetic order, with its orbitals, has less symmetry than the given structure, and so adds to any difference between polarisations. Domains, or warmth, would average that part out. If p, d or f levels of Te form a band edge, spin–orbit coupling mixes them, which can brighten a weak or forbidden transition, though not one that parity forbids, and can shrink the spread between polarisations.", "The order of its spins splits polarisations that the given structure makes alike, so the spread of the onsets is unsure, and the birefringence may owe something to that order.", "A weaker band lies below the main absorption, and the onset at 1 per μm may be either's.", "The remaining notes are on the crystal's structure and ground state.", "In its magnetic order, a distortion strains the crystal by up to 0.4% and shifts atoms by up to 0.03 Å, which is averaged out in the structure that is given.", "Without a U, the gap in r²SCAN of a compound with moments on an open d shell can be several times too narrow."]}, "run_times": {"this_property": ["HSE06 single point with band energies (36 atoms, 15 k-points, bands at 5 k-points, spin-polarised): 1.9 min on 16 vCPUs (Intel Xeon).", "r²SCAN single point with independent-particle optics (36 atoms, 81 k-points, 270 bands, k·p interpolation between the k-points, spin-polarised): 2.3 min on 16 vCPUs (Intel Xeon).", "r²SCAN single point with independent-particle optics (36 atoms, 81 k-points, 1 k-point for the optics, 56 empty bands, spin-polarised): 60 s on 16 vCPUs (Intel Xeon).", "Together these used 83 vCPU-minutes."]}}